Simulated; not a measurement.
{"material": "amorphous Si₆₈Mg₃₂ oxynitride with 48% N", "family": "silicate glasses and oxynitrides", "design": {"base": "Si", "second": "Mg", "second_percent": 32, "third": null, "third_percent": 0, "fourth": null, "fourth_percent": 0, "nitrogen": 48}, "nominal_atomic_percent": {"Mg": 13.59, "N": 27.62, "O": 29.92, "Si": 28.88}, "method": "One cell of this glass, which learned potentials quenched from the melt and DFT then relaxed. One cell's values scatter about the glass's. Springs kept the hot anions from pairing. So fast a quench leaves more disorder than a real glass has, and the composition may really crystallise or unmix. VASP then calculated the cells in r²SCAN+rVV10 at one k-point, without spin. A cell counts as relaxed if no force is over 0.15 eV/Å. A learned potential proposes how the ions follow a strain or a field, and directions in which it slides are pinned. That can leave one cell's modulus a fifth too high. The moduli are Voigt's averages, an upper bound. Neighbours are counted within 1.32 times the cation's usual distance to its three nearest anions, and their means are over the cations. The mean bond length averages each kind of bond's median. The formation energy is from the elements' crystals and molecules, whose runs had their own cutoff and k-meshes, with no correction. The electrons' responses are plain r²SCAN's. The spectrum is of independent electrons on a finer mesh, with the empty bands raised by HSE06's shift. Tauc's line is fitted where α is 30,000 to 200,000 per cm, and no gap is given where it ends well below the cells' lowest transitions. The index is at 633 nm, from ε∞ in a finite field, with that spectrum's dispersion.", "check_against_measurements": {"summary": "Against measurements on dense films and bulk glasses of oxides and oxynitrides, this method's mean error, and its root-mean-square error in a change, were: density 1% low and 5% (45 cases); Young's modulus 18% low and 21% (29 cases); index 1% high and 3% (34 cases); dielectric constant κ 3% low and 37% (76 cases); Tauc gap 13% low and 23% (31 cases, and 1 with no value). Over amorphous materials of all sorts, they were 1% high and 2% for 50 bond lengths, and 1% high and 13% for 53 coordination numbers. No formation energy or thermal conductivity was compared.", "properties": {"density": {"bar": "met", "least_change_taken_as_resolved": "12%"}, "Young's modulus": {"bar": "missed, with an error in a change of 21% (23% among films), against a bar of 11% and 64% for predicting no change", "least_change_taken_as_resolved": "26%"}, "refractive index": {"bar": "missed, with an error in a change of 4.1% among films, against a bar of 3.5% and 19% for predicting no change", "least_change_taken_as_resolved": "7%"}, "dielectric constant κ": {"bar": "missed, with an error in a change of 37% (45% among films), against a bar of 15% and 90% for predicting no change", "least_change_taken_as_resolved": "45%"}, "Tauc gap": {"bar": "missed, with an error in a change of 23%, against a bar of 9% and 39% for predicting no change", "least_change_taken_as_resolved": "26%"}, "mean bond length": {"bar": "missed, with an error in a change of 2.7% among films, against a bar of 2% and 22% for predicting no change", "least_change_taken_as_resolved": "4%"}, "mean coordination number": {"bar": "missed, with an error in a change of 13% (15% among films), against a bar of 10% and 69% for predicting no change", "least_change_taken_as_resolved": "17%"}}}, "atoms_in_the_cell": {"Mg": 14, "N": 28, "O": 30, "Si": 29}, "density_g_per_cm3": 2.912, "youngs_modulus_gpa": 152.538, "mean_coordination": 4.279, "mean_bond_length_angstrom": 1.849, "formation_energy_ev_per_atom": -1.985, "static_dielectric_constant": 9.118, "refractive_index": 1.822, "tauc_gap_ev": 4.774, "bulk_modulus_gpa": 113.11, "shear_modulus_gpa": 59.808, "electronic_dielectric_constant": 3.243, "hse06_gap_between_levels_at_gamma_ev": 3.995, "failures": [], "structure_from_the_learned_potential": {"cubic_cell_side_angstrom": 10.514, "positions_angstrom": {"Mg": [[6.967, 9.354, 1.947], [3.289, 2.717, 4.893], [10.107, 10.255, 3.595], [9.419, 2.864, 7.883], [0.2, 5.584, 8.446], [4.828, 7.893, 7.221], [9.244, 6.745, 3.361], [3.171, 3.227, 8.04], [0.645, 5.886, 0.961], [4.885, 5.841, 2.512], [1.986, 7.808, 2.957], [7.162, 2.82, 2.015], [4.096, 1.246, 0.756], [9.295, 0.249, 9.832]], "N": [[8.416, 7.861, 6.71], [0.508, 9.6, 6.694], [1.106, 3.48, 1.221], [6.239, 8.611, 8.523], [8.108, 1.592, 3.407], [9.227, 4.867, 6.946], [8.105, 5.921, 4.804], [4.138, 4.737, 0.918], [4.768, 4.78, 9.0], [5.334, 7.919, 2.379], [8.595, 6.952, 9.148], [9.984, 3.854, 4.154], [3.029, 1.361, 2.6], [2.794, 8.869, 1.151], [8.716, 2.275, 9.838], [0.873, 0.3, 10.364], [0.272, 1.49, 2.9], [4.71, 3.332, 6.468], [2.159, 1.161, 7.898], [2.094, 5.482, 10.081], [2.97, 2.5, 10.032], [5.966, 2.592, 0.342], [2.207, 1.036, 5.241], [3.726, 6.215, 6.556], [6.495, 9.966, 3.788], [0.608, 6.182, 2.887], [6.62, 2.937, 8.06], [3.188, 9.081, 7.175]], "O": [[9.085, 3.263, 1.676], [6.825, 0.573, 9.336], [8.79, 9.706, 8.18], [6.925, 5.099, 0.061], [3.812, 9.635, 3.972], [8.386, 9.419, 0.497], [7.43, 3.637, 5.169], [9.687, 4.887, 10.287], [2.08, 3.661, 3.584], [5.296, 5.321, 4.522], [4.2, 10.51, 9.273], [1.51, 8.534, 9.163], [0.454, 2.823, 9.319], [6.574, 5.704, 7.09], [1.355, 9.53, 3.579], [0.306, 8.191, 0.77], [1.385, 5.422, 5.274], [4.806, 0.749, 7.006], [4.455, 7.275, 10.311], [6.916, 1.269, 5.895], [8.838, 10.19, 5.26], [1.201, 6.985, 7.277], [8.664, 6.759, 1.284], [1.785, 4.491, 7.58], [5.254, 7.845, 5.165], [6.684, 4.585, 2.699], [10.285, 1.705, 6.66], [9.117, 8.661, 2.809], [3.358, 6.599, 3.712], [5.476, 9.68, 0.565]], "Si": [[1.633, 2.358, 2.507], [4.385, 8.416, 1.036], [1.633, 8.578, 7.54], [7.882, 8.245, 8.35], [4.265, 6.507, 5.024], [9.327, 9.359, 6.61], [9.289, 8.326, 1.234], [2.538, 0.137, 3.819], [7.052, 2.171, 9.571], [5.519, 4.188, 10.503], [8.94, 4.357, 5.342], [9.959, 3.201, 0.213], [1.508, 9.242, 0.112], [1.094, 0.81, 6.497], [5.231, 8.899, 3.852], [3.75, 5.85, 10.038], [7.491, 0.529, 4.57], [5.734, 9.901, 9.428], [3.521, 0.091, 7.735], [5.662, 4.383, 7.549], [0.918, 4.852, 3.852], [8.108, 6.202, 6.576], [5.806, 2.008, 6.791], [1.581, 1.574, 9.504], [2.133, 5.748, 6.647], [8.307, 5.919, 10.381], [2.506, 3.934, 0.321], [9.514, 2.496, 3.138], [6.826, 4.867, 4.264]]}}, "structure_relaxed_by_dft": {"cubic_cell_side_angstrom": 10.494, "positions_angstrom": {"Mg": [[6.963, 9.379, 1.964], [3.291, 2.712, 4.891], [10.067, 10.237, 3.574], [9.412, 2.863, 7.87], [0.206, 5.568, 8.438], [4.833, 7.874, 7.209], [9.232, 6.757, 3.357], [3.166, 3.206, 8.017], [0.652, 5.945, 0.933], [4.872, 5.821, 2.511], [1.999, 7.804, 2.979], [7.143, 2.783, 2.001], [4.095, 1.248, 0.735], [9.272, 0.259, 9.798]], "N": [[8.409, 7.847, 6.7], [0.517, 9.575, 6.68], [1.092, 3.464, 1.214], [6.232, 8.596, 8.507], [8.096, 1.559, 3.389], [9.206, 4.856, 6.942], [8.098, 5.901, 4.79], [4.11, 4.738, 0.907], [4.75, 4.78, 8.982], [5.332, 7.905, 2.379], [8.599, 6.949, 9.141], [9.987, 3.844, 4.148], [3.032, 1.35, 2.586], [2.779, 8.838, 1.162], [8.695, 2.279, 9.833], [0.863, 0.291, 10.347], [0.29, 1.492, 2.922], [4.705, 3.328, 6.448], [2.153, 1.16, 7.883], [2.075, 5.483, 10.039], [2.96, 2.501, 10.008], [5.936, 2.582, 0.334], [2.217, 1.031, 5.233], [3.724, 6.185, 6.561], [6.46, 9.953, 3.811], [0.609, 6.182, 2.87], [6.605, 2.951, 8.044], [3.193, 9.053, 7.17]], "O": [[9.067, 3.24, 1.68], [6.807, 0.581, 9.3], [8.78, 9.7, 8.166], [6.916, 5.074, 0.042], [3.775, 9.574, 3.96], [8.349, 9.414, 0.471], [7.431, 3.611, 5.134], [9.672, 4.884, 10.272], [2.103, 3.665, 3.564], [5.3, 5.303, 4.519], [4.182, 10.491, 9.266], [1.508, 8.499, 9.15], [0.444, 2.807, 9.305], [6.558, 5.716, 7.085], [1.33, 9.512, 3.579], [0.286, 8.163, 0.757], [1.38, 5.427, 5.257], [4.81, 0.749, 7.009], [4.449, 7.271, 10.293], [6.925, 1.263, 5.907], [8.828, 10.163, 5.245], [1.198, 6.964, 7.262], [8.614, 6.75, 1.29], [1.771, 4.459, 7.556], [5.25, 7.818, 5.169], [6.652, 4.552, 2.677], [10.257, 1.698, 6.637], [9.068, 8.668, 2.787], [3.359, 6.572, 3.709], [5.467, 9.679, 0.574]], "Si": [[1.641, 2.358, 2.5], [4.378, 8.405, 1.044], [1.638, 8.556, 7.528], [7.874, 8.238, 8.341], [4.261, 6.479, 5.028], [9.32, 9.339, 6.597], [9.246, 8.314, 1.21], [2.526, 0.133, 3.808], [7.036, 2.175, 9.547], [5.497, 4.181, 10.482], [8.94, 4.344, 5.334], [9.945, 3.203, 0.223], [1.501, 9.214, 0.116], [1.095, 0.809, 6.478], [5.214, 8.87, 3.856], [3.733, 5.848, 10.009], [7.478, 0.52, 4.576], [5.724, 9.886, 9.413], [3.514, 0.089, 7.72], [5.635, 4.396, 7.532], [0.929, 4.851, 3.831], [8.093, 6.19, 6.561], [5.803, 2.012, 6.783], [1.576, 1.566, 9.49], [2.125, 5.724, 6.635], [8.29, 5.907, 10.364], [2.484, 3.935, 0.309], [9.498, 2.484, 3.143], [6.824, 4.849, 4.242]]}}, "run_times": ["melt and quench on the learned potential PET-MAD-S 1.6 (with VASP's single points, to correct its pressure), 6 runs (101 to 102 atoms): 9,285 to 9,705 s each on 4 vCPUs (AMD EPYC).", "r²SCAN+rVV10 relaxation in VASP, 6 runs (101 to 102 atoms): 231 to 382 s each on 16 vCPUs (AMD EPYC).", "r²SCAN response to a field in VASP, 4 runs (101 to 102 atoms): 354 to 808 s each on 16 vCPUs (AMD EPYC, Intel Xeon).", "r²SCAN+rVV10 force constants in VASP, 4 runs (101 to 102 atoms): 341 to 593 s each on 16 vCPUs (AMD EPYC, Intel Xeon).", "r²SCAN+rVV10 elastic constants in VASP, 6 runs (101 to 102 atoms): 621 to 1,168 s each on 16 vCPUs (AMD EPYC, Intel Xeon).", "HSE06 levels in VASP, 4 runs (101 to 102 atoms): 128 to 556 s each on 16 vCPUs (AMD EPYC).", "r²SCAN optical spectrum in VASP, 4 runs (101 to 102 atoms): 387 to 975 s each on 16 vCPUs (AMD EPYC)."]}